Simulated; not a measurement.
{"material": "RuGa on diamond(111)", "family": "contacts to diamond", "design": {"semiconductor": "diamond", "face": "(111)", "contact": "RuGa", "termination": null}, "name": "RuGa on diamond(111)", "semiconductor": "diamond", "semiconductor_face": "(111)", "contact": "RuGa", "contact_structure": "relaxed from COD 1523920", "contact_space_group": "Pm-3m", "spin": "none, so any magnetic order is left out", "terminating_element": null, "segregated_element": null, "method": "Periodic cells of alternating semiconductor and contact, each with two interfaces and its own orientation of the contact, which takes the strain. The learned potential PET-MAD chose each cell's endings and arrangement. Our DFT code then relaxed all but the semiconductor's middle in r²SCAN (PAW, 480 eV). A barrier joins r²SCAN's Fermi level to the bulk's HSE06 band edges through the electrostatic potential in that middle, with spin–orbit coupling in the valence edge. It and the interface energy are means of the cell's two interfaces. The interface energy is against the bulk semiconductor and the strained contact, whose strain energy is the learned potential's, at the chemical potentials given, which are in the middle of any range that is left free, and against the pure element for any added atoms. That with no reservoir has each cell at the potentials that favour it least, of those that the two crystals allow. A relaxation has settled once its forces are under 0.12 eV/Å and the next step promises under 0.03 eV, or once they are under 0.35 eV/Å and two steps have gained under 0.03 eV.", "check_against_measurements": {"summary": "This method failed its comparison with measurements on such contacts. Against published hole barriers of 38 contacts on bare or terminated diamond, it was 0.62 eV off (root mean square), and 0.31 eV too high on average. The difference between two contacts or terminations was 0.66 eV off, which ties with the 0.67 eV of predicting none. Compounds and interface energies are unchecked. That comparison came before terminated faces were made to keep their order, and a rerun of most of those cases was no better. The calculated gap is 5.30 eV, against a measured 5.47 (as quoted by Baumann and Nemanich, Journal of Applied Physics 83, 2072, 1998). So these values are this method's, and aren't known to be a real contact's.", "properties": {}}, "notes": ["with one cell, the barrier is that of the arrangement found, and another search could give a different one", "every interface is clean and at 0 K; the search lets the outer 3 to 4 Å of each crystal mix, which for a reactive metal can take up most or all of the contact, as that may be only 11 Å thick", "the search is short and can miss the lowest arrangement, and the barriers have no image lowering or band bending", "the k-mesh is shifted to leave out the zone's centre, so states at a band's very edge aren't sampled; a negative barrier means that the Fermi level lies in the band, and its size is rough", "VASP supplied the band edges' small steps from the k-mesh to the true extrema, and the spin–orbit shift"], "electron_barrier_eV": 3.92, "hole_barrier_eV": 1.37, "hse06_band_gap_eV": 5.3, "interface_energy_J_per_m2": 3.0, "interface_energy_with_no_reservoir_J_per_m2": 3.29, "values_are": "means over the cells", "cells_without_a_result": 0, "barrier_standard_error_eV": 0.14, "barrier_standard_error_is": "from the 0.14 eV by which such a contact's cells usually scatter", "chemical_potentials_against_the_elements_eV": {"C": 0.0, "Ru": -0.32, "Ga": -0.32}, "cells": [{"contact_face": "(100)", "contact_strains_percent": [2.8, -1.0], "area_angstrom2": 27.4, "formula": "C90Ga15Ru12", "electron_barrier_eV": 3.92, "hole_barrier_eV": 1.37, "interface_energy_J_per_m2": 3.0, "k_mesh": [6, 4, 1], "largest_force_eV_per_angstrom": 0.326, "relaxation_settled": true, "thickest_mixed_layer_angstrom": 0.0, "contact_atoms": 27, "contact_atoms_over_3.6_angstrom_from_the_semiconductors": 16, "structure_from_the_learned_potential": {"lattice_angstrom": [[0.0, 4.361, 0.0], [-6.294, -2.18, 0.0], [-1.528, -2.131, 32.464]], "species": ["Ga", "Ga", "Ga", "Ru", "Ru", "Ru", "Ga", "Ga", "Ga", "C", "C", "C", "C", "C", "C", "C", "C", "C", "C", "C", "C", "C", "C", "C", "C", "C", "C", "C", "C", "C", "C", "C", "C", "C", "C", "C", "C", "C", "C", "C", "C", "C", "C", "C", "C", "C", "C", "C", "C", "C", "C", "C", "C", "C", "C", "C", "C", "C", "C", "C", "C", "C", "C", "C", "C", "C", "C", "C", "C", "C", "C", "C", "C", "C", "C", "C", "C", "C", "C", "C", "C", "C", "C", "C", "C", "C", "C", "C", "C", "C", "C", "C", "C", "C", "C", "C", "C", "C", "C", "Ga", "Ga", "Ga", "Ru", "Ru", "Ru", "Ga", "Ga", "Ga", "Ru", "Ru", "Ru", "Ga", "Ga", "Ga", "Ru", "Ru", "Ru"], "cartesian_positions_angstrom": [[-0.109, 0.705, -13.309], [-2.206, 2.889, -13.288], [-4.326, 0.708, -13.289], [-2.175, 0.711, -11.886], [-4.364, -1.472, -11.819], [-0.098, 2.884, -11.62], [-2.288, 2.897, -10.481], [-4.193, 0.713, -10.451], [-0.159, 0.697, -10.312], [-2.51, 2.914, -8.494], [-3.791, 0.727, -8.49], [-1.24, 0.724, -8.454], [-5.058, -1.46, -8.445], [-0.005, 2.9, -8.437], [-2.515, 1.454, -8.032], [-3.788, -0.732, -8.027], [-5.048, 1.45, -8.012], [-1.251, 3.634, -8.01], [0.0, 1.459, -7.978], [-2.516, 1.452, -6.435], [-3.781, -0.729, -6.426], [-5.039, 1.452, -6.412], [-1.251, 3.634, -6.418], [0.002, 1.462, -6.393], [-2.516, -0.002, -5.93], [-3.774, 2.179, -5.923], [-1.261, 2.184, -5.915], [-5.035, 0.001, -5.906], [-6.292, 2.181, -5.908], [-1.255, 2.182, -4.367], [-2.514, -0.001, -4.376], [-3.768, 2.179, -4.371], [-5.031, -0.005, -4.361], [-0.0, 0.003, -4.362], [-5.028, -1.46, -3.851], [-2.513, 2.909, -3.855], [-3.772, 0.725, -3.856], [0.006, 2.908, -3.851], [-1.261, 0.728, -3.851], [-5.036, -1.454, -2.313], [-2.518, 2.907, -2.313], [-3.777, 0.727, -2.313], [0.0, 2.907, -2.313], [-1.259, 0.727, -2.313], [-3.777, -0.727, -1.799], [-1.259, 3.634, -1.799], [-2.518, 1.454, -1.799], [-5.036, 1.454, -1.799], [0.0, 1.454, -1.799], [-3.777, -0.727, -0.257], [-1.259, 3.634, -0.257], [-2.518, 1.454, -0.257], [-5.036, 1.454, -0.257], [0.0, 1.454, -0.257], [-2.518, 0.0, 0.257], [0.0, 4.361, 0.257], [-1.259, 2.18, 0.257], [-3.777, 2.18, 0.257], [-5.036, 0.0, 0.257], [-2.518, 0.0, 1.799], [0.0, 4.361, 1.799], [-1.259, 2.18, 1.799], [-3.777, 2.18, 1.799], [-5.036, 0.0, 1.799], [-1.259, 0.727, 2.313], [-5.036, -1.454, 2.313], [0.0, 2.907, 2.313], [-2.518, 2.907, 2.313], [-3.777, 0.727, 2.313], [-1.256, 0.722, 3.85], [-5.036, -1.451, 3.855], [0.006, 2.912, 3.85], [-2.519, 2.903, 3.855], [-3.772, 0.727, 3.853], [-1.258, 3.63, 4.364], [-5.028, 1.454, 4.366], [-2.513, 1.45, 4.368], [-0.002, 1.457, 4.362], [-3.776, -0.725, 4.369], [-1.267, 3.632, 5.91], [-2.519, 1.454, 5.917], [-6.294, -0.723, 5.907], [-5.041, 1.454, 5.916], [-3.771, -0.735, 5.922], [-6.306, 2.179, 6.395], [-1.254, 2.175, 6.406], [-2.517, 0.005, 6.421], [-5.032, 0.001, 6.416], [-3.781, 2.175, 6.435], [-1.252, 2.178, 7.998], [-0.015, 4.358, 7.991], [-2.517, 0.001, 8.006], [-5.042, 0.002, 8.009], [-3.775, 2.182, 8.026], [-1.266, 0.728, 8.432], [-0.002, 2.912, 8.435], [-2.497, 2.912, 8.468], [-5.06, -1.455, 8.468], [-3.777, 0.72, 8.489], [-1.779, 2.935, 10.366], [-5.691, -1.429, 10.384], [-3.752, 0.741, 10.486], [-1.593, 0.751, 11.654], [-5.894, 0.751, 11.68], [-3.734, 2.926, 11.93], [-5.859, -1.43, 13.277], [-3.739, 0.748, 13.28], [-1.623, 2.931, 13.282], [-1.645, 0.751, 14.71], [-5.833, 0.751, 14.706], [-3.74, 2.931, 14.797], [-1.629, 2.932, 16.224], [-5.857, -1.428, 16.223], [-3.735, 0.752, 16.227], [-1.644, 0.754, 17.744], [-5.833, 0.755, 17.697], [-3.746, 2.934, 17.689]]}, "structure_relaxed_in_r2scan": {"lattice_angstrom": [[0.0, 4.361, 0.0], [-6.294, -2.18, 0.0], [-1.532, -2.107, 32.558]], "species": ["Ga", "Ga", "Ga", "Ru", "Ru", "Ru", "Ga", "Ga", "Ga", "C", "C", "C", "C", "C", "C", "C", "C", "C", "C", "C", "C", "C", "C", "C", "C", "C", "C", "C", "C", "C", "C", "C", "C", "C", "C", "C", "C", "C", "C", "C", "C", "C", "C", "C", "C", "C", "C", "C", "C", "C", "C", "C", "C", "C", "C", "C", "C", "C", "C", "C", "C", "C", "C", "C", "C", "C", "C", "C", "C", "C", "C", "C", "C", "C", "C", "C", "C", "C", "C", "C", "C", "C", "C", "C", "C", "C", "C", "C", "C", "C", "C", "C", "C", "C", "C", "C", "C", "C", "C", "Ga", "Ga", "Ga", "Ru", "Ru", "Ru", "Ga", "Ga", "Ga", "Ru", "Ru", "Ru", "Ga", "Ga", "Ga", "Ru", "Ru", "Ru"], "cartesian_positions_angstrom": [[-0.119, 0.68, -13.338], [-2.228, 2.87, -13.31], [-4.338, 0.692, -13.314], [-2.184, 0.686, -11.904], [-4.39, -1.494, -11.826], [-0.116, 2.852, -11.714], [-2.284, 2.882, -10.499], [-4.232, 0.694, -10.47], [-0.165, 0.66, -10.308], [-2.512, 2.909, -8.49], [-3.799, 0.721, -8.488], [-1.242, 0.718, -8.454], [-5.06, -1.459, -8.435], [-0.007, 2.901, -8.388], [-2.523, 1.446, -8.042], [-3.785, -0.737, -8.032], [-5.048, 1.454, -8.001], [-1.258, 3.629, -8.004], [-0.005, 1.467, -7.966], [-2.517, 1.449, -6.445], [-3.774, -0.729, -6.435], [-5.032, 1.455, -6.408], [-1.257, 3.63, -6.417], [0.004, 1.462, -6.394], [-2.514, 0.001, -5.93], [-3.77, 2.183, -5.926], [-1.263, 2.178, -5.914], [-5.028, 0.001, -5.911], [-6.293, 2.182, -5.911], [-1.255, 2.182, -4.365], [-2.518, 0.002, -4.374], [-3.767, 2.18, -4.372], [-5.03, -0.003, -4.365], [-0.0, 0.002, -4.364], [-5.029, -1.458, -3.857], [-2.512, 2.911, -3.858], [-3.776, 0.728, -3.858], [0.008, 2.908, -3.854], [-1.26, 0.728, -3.856], [-5.036, -1.454, -2.313], [-2.518, 2.907, -2.313], [-3.777, 0.727, -2.313], [0.0, 2.907, -2.313], [-1.259, 0.727, -2.313], [-3.777, -0.727, -1.799], [-1.259, 3.634, -1.799], [-2.518, 1.454, -1.799], [-5.036, 1.454, -1.799], [0.0, 1.454, -1.799], [-3.777, -0.727, -0.257], [-1.259, 3.634, -0.257], [-2.518, 1.454, -0.257], [-5.036, 1.454, -0.257], [0.0, 1.454, -0.257], [-2.518, 0.0, 0.257], [0.0, 4.361, 0.257], [-1.259, 2.18, 0.257], [-3.777, 2.18, 0.257], [-5.036, 0.0, 0.257], [-2.518, 0.0, 1.799], [0.0, 4.361, 1.799], [-1.259, 2.18, 1.799], [-3.777, 2.18, 1.799], [-5.036, 0.0, 1.799], [-1.259, 0.727, 2.313], [-5.036, -1.454, 2.313], [0.0, 2.907, 2.313], [-2.518, 2.907, 2.313], [-3.777, 0.727, 2.313], [-1.257, 0.724, 3.856], [-5.038, -1.451, 3.855], [0.003, 2.914, 3.857], [-2.523, 2.904, 3.855], [-3.773, 0.726, 3.86], [-1.265, 3.63, 4.36], [-5.029, 1.46, 4.365], [-2.514, 1.454, 4.37], [0.001, 1.457, 4.357], [-3.778, -0.729, 4.368], [-1.269, 3.632, 5.907], [-2.519, 1.453, 5.922], [-6.293, -0.724, 5.904], [-5.039, 1.455, 5.918], [-3.781, -0.733, 5.922], [-6.304, 2.179, 6.394], [-1.255, 2.177, 6.406], [-2.526, 0.001, 6.416], [-5.034, 0.005, 6.42], [-3.78, 2.18, 6.442], [-1.257, 2.177, 7.993], [-0.014, 4.356, 7.984], [-2.525, 0.004, 8.004], [-5.041, 0.003, 8.012], [-3.784, 2.185, 8.038], [-1.269, 0.73, 8.387], [-0.002, 2.915, 8.396], [-2.504, 2.915, 8.471], [-5.064, -1.45, 8.475], [-3.781, 0.723, 8.488], [-1.77, 2.951, 10.393], [-5.753, -1.4, 10.407], [-3.766, 0.741, 10.509], [-1.62, 0.769, 11.751], [-5.912, 0.776, 11.751], [-3.759, 2.938, 11.966], [-5.887, -1.413, 13.331], [-3.763, 0.756, 13.322], [-1.636, 2.942, 13.334], [-1.676, 0.762, 14.798], [-5.844, 0.758, 14.799], [-3.764, 2.938, 14.843], [-1.647, 2.941, 16.285], [-5.881, -1.419, 16.281], [-3.754, 0.761, 16.287], [-1.669, 0.76, 17.778], [-5.842, 0.764, 17.757], [-3.769, 2.945, 17.737]]}}], "notes_on_the_results": {"notes": ["the search could add or remove atoms at the chemical potentials given, as if from a reservoir, and the interface energy includes what that gained; had the two crystals been their only source, with pure elements left over, the same cells would give 3.29 J/m², or less if those elements reacted in turn"]}, "run_times": ["structure search with the learned potential PET-MAD, 2 runs (117 to 150 atoms): 970 to 1,062 s each on 16 vCPUs (AMD EPYC).", "r²SCAN relaxation in our DFT code (117 atoms): 145 s on 16 vCPUs (AMD EPYC).", "r²SCAN single point in our DFT code (117 atoms): 224 s on 16 vCPUs (AMD EPYC)."]}